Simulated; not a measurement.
{"material": "amorphous SiO₂/largely crystalline HfO₂ with an oxide layer of 75% Yb and 25% Mg", "family": "dipole layers between amorphous silica and largely crystalline hafnia", "design": {"dopant": "Mg", "codopant": "Yb", "share": 75}, "added_cations_1e14_per_cm2": {"Mg": 1.81, "Yb": 5.44}, "method": "Learned potentials made this structure. NEP89 quenched the two films, and PET-MAD relaxed them, and then, with every mass set to 25 u, melted the middle of the stack at 5000 K, held it at 3200 K for 4.5 ps, cooled it to 1400 K in 9 ps and then to 100 K, and relaxed it. r²SCAN in VASP at 420 eV (PAW, Γ point, dipole correction) then relaxed it for up to 12 steps, towards 0.12 eV/Å. Atoms tagged 0 stayed where the potentials put them, and those tagged 2 moved as one body. A threshold shift is the vacuum step of a blank, which is the same stack with a layer of HfO₂, less this stack's. The learned potential is poor for open 4f shells, so it melted Lu in place of Yb, and only the DFT relaxation tells the two apart. There Yb is trivalent, with its 4f electrons held in the core, so their levels are left out of the gap. Our DFT code has no PAW file of Eu, Gd or Yb with 4f in the core, so VASP calculated these cells. The undoped ones are our DFT code's.", "check_against_measurements": "This method missed its check: for six elements, differences between mean shifts were 0.32 V off, where 0.25 was allowed and predicting no change gives 0.44. That supports a large change's direction, and not its size. The other quantities are unchecked. No measured shift was compared for Yb.", "limits": "There is no silicon channel, gate metal or fixed charge, and the layer was put at the interface by hand. The potentials have no explicit long-range electrostatics. PET-MAD's energies favour large dipoles more than r²SCAN's do, so it probably exaggerates differences between layers. The slab's free faces can set its gap. The melt's height is fixed by an assumed volume for each oxide, which the added thickness mostly repeats.", "note": "This is one small glass. Its step scatters from glass to glass by 0.6 to 1.2 V, depending on the layer, so only the mean of many is a prediction. A state's shares are of its weight inside VASP's PAW spheres, and another division would give other shares.", "zero_of_the_shifts": "The blank only adds HfO₂ to HfO₂, which should shift nothing, yet its vacuum step lies 0.26 ± 0.05 V from that of the stack with no layer, for an unknown cause. So the zero of these shifts is unsure by about that much, and those from the blank were mostly more negative than the measured ones.", "threshold_shift_of_all_cells_V": {"mean": -0.277, "standard_error": 0.067, "cells": 126, "mean_from_the_stack_with_no_layer": -0.003}, "r2SCAN": {"vacuum_step_hafnia_less_silica_eV": -1.41, "slab_gap_eV": 4.259, "highest_filled_state_shares": {"O": 0.96, "Si": 0.0, "Hf": 0.0, "Yb": 0.04, "Mg": 0.0}, "lowest_empty_state_shares": {"O": 0.14, "Si": 0.0, "Hf": 0.86, "Yb": 0.0, "Mg": 0.0}, "threshold_shift_V": -0.198, "largest_force_left_eV_per_angstrom": 0.103, "dopants": {"Mg": {"effective_coordination_number": 4.06, "oxygen_bond_angstrom": 1.994, "share_of_its_oxygens_on_Si": 0.22, "share_of_its_oxygens_on_Hf": 0.78}, "Yb": {"effective_coordination_number": 4.94, "oxygen_bond_angstrom": 2.182, "share_of_its_oxygens_on_Si": 0.68, "share_of_its_oxygens_on_Hf": 0.44}}, "Si_O_Si_bridges": 40, "oxygens_on_one_Si": 16, "O_O_bonds": 0}, "structure_from_the_learned_potentials": {"cell_angstrom": [10.5, 10.5, 29.0], "elements": "O O O Si O Si O Si O O O Si Si O Si O Si O O Si O O O Si Si O O O Si Si O Si O Si O Si O Si O Si O O Si O Si O O O O Si O O O O O O O O O O Si O Si O Si O O O O O Si O Hf Hf O Hf O O O O O O Hf O Hf Hf O Hf O Hf O O O O O Hf Hf Hf O O Hf O Hf O O O O Hf Hf O O O Hf O O O Hf O O Hf O O O Hf O O O O O O Hf O Hf O O O Hf O O Hf O O Hf O Yb O O O O O O O Yb Yb O O Mg Yb Yb Mg O Yb O", "tags": "1110100110100011111010010000001110010101011001001011010100111100100011102221121221221211112211121112121211212121221211222122212121112122121212211111111111111111111", "positions_angstrom": [[9.158, 7.949, 12.821], [0.749, 1.457, 9.591], [10.18, 9.595, 10.087], [3.048, 6.274, 8.712], [6.153, 8.538, 10.123], [3.704, 4.766, 6.247], [3.866, 1.414, 7.757], [8.656, 1.521, 13.906], [1.334, 1.947, 14.712], [5.513, 8.206, 5.632], [5.818, 7.492, 12.517], [8.765, 9.824, 6.565], [5.03, 0.634, 8.574], [2.208, 0.648, 5.808], [9.232, 6.368, 12.62], [2.782, 4.071, 15.118], [5.657, 7.267, 9.278], [3.252, 1.424, 12.076], [8.364, 1.557, 10.148], [8.962, 6.721, 6.756], [5.831, 5.991, 10.308], [8.94, 5.704, 8.036], [10.147, 10.12, 5.72], [0.719, 0.411, 14.689], [7.987, 1.631, 8.552], [7.657, 6.452, 5.786], [0.04, 3.918, 9.193], [5.44, 9.821, 7.683], [5.764, 9.775, 6.076], [8.961, 4.293, 8.832], [10.373, 0.215, 16.081], [3.49, 0.1, 11.203], [2.078, 5.521, 12.963], [3.611, 1.467, 6.157], [2.461, 5.691, 5.644], [5.85, 8.931, 11.716], [8.666, 0.412, 7.755], [7.673, 2.75, 11.072], [1.766, 6.825, 7.891], [0.932, 10.318, 9.422], [6.324, 6.992, 7.83], [8.209, 4.114, 10.276], [1.406, 5.396, 11.466], [6.371, 1.542, 8.624], [6.106, 6.777, 6.224], [9.361, 2.182, 17.542], [8.414, 3.063, 7.902], [5.112, 5.533, 5.821], [9.276, 2.723, 14.829], [1.471, 6.856, 6.282], [4.596, 0.52, 10.078], [2.771, 3.15, 9.68], [4.819, 0.511, 5.48], [8.291, 2.32, 12.545], [8.879, 8.308, 7.161], [2.414, 5.854, 10.236], [3.632, 4.993, 7.868], [3.628, 3.132, 5.834], [2.246, 9.976, 10.359], [7.731, 5.761, 12.263], [9.123, 3.281, 16.37], [5.067, 5.014, 12.681], [1.202, 9.896, 6.227], [1.726, 8.403, 5.747], [6.15, 6.0, 11.941], [1.096, 9.805, 7.831], [4.09, 7.516, 8.91], [7.354, 10.024, 5.748], [6.101, 2.844, 11.157], [1.136, 3.723, 11.482], [1.199, 2.992, 9.901], [10.402, 6.494, 6.014], [4.083, 9.459, 23.086], [9.34, 9.454, 23.098], [5.23, 0.706, 23.52], [3.184, 9.257, 19.21], [1.651, 4.118, 19.781], [0.304, 2.454, 21.701], [7.05, 9.903, 12.065], [5.555, 5.958, 21.701], [5.226, 4.209, 23.515], [4.169, 7.397, 18.94], [4.079, 5.955, 23.085], [8.086, 2.454, 21.515], [5.391, 0.722, 17.632], [1.421, 0.706, 21.983], [10.092, 7.829, 15.988], [0.52, 7.75, 17.713], [4.548, 9.287, 17.496], [8.052, 5.843, 19.442], [0.306, 9.456, 21.702], [8.081, 5.958, 21.514], [1.61, 0.787, 19.795], [9.284, 4.136, 19.396], [4.17, 4.364, 19.272], [1.416, 7.705, 21.979], [5.713, 4.176, 17.898], [2.943, 2.475, 19.314], [7.337, 7.793, 19.876], [2.79, 0.711, 23.458], [0.3, 0.607, 18.169], [10.483, 7.7, 23.513], [2.889, 5.931, 19.404], [5.225, 7.706, 23.516], [4.208, 2.674, 17.546], [6.816, 4.144, 19.833], [8.044, 0.706, 23.476], [5.382, 7.358, 16.973], [4.08, 2.455, 23.088], [6.665, 2.347, 17.919], [2.829, 5.952, 21.496], [9.669, 9.258, 18.232], [1.417, 4.204, 21.98], [2.834, 9.467, 21.498], [4.94, 5.366, 16.378], [5.561, 9.459, 21.706], [8.153, 2.449, 19.37], [7.159, 7.678, 16.012], [2.786, 4.207, 23.454], [9.338, 2.452, 23.097], [0.301, 5.953, 21.697], [9.509, 6.409, 18.154], [8.04, 7.706, 23.471], [6.671, 4.206, 21.997], [10.483, 4.203, 23.515], [4.104, 0.667, 19.213], [2.833, 2.454, 21.497], [10.398, 4.328, 16.344], [2.787, 7.708, 23.448], [9.389, 0.806, 19.615], [8.032, 9.657, 19.425], [9.641, 5.572, 14.003], [9.335, 5.952, 23.096], [6.582, 6.034, 18.116], [8.04, 4.205, 23.471], [8.09, 9.464, 21.515], [2.931, 2.29, 15.976], [10.487, 0.703, 23.518], [1.678, 7.766, 19.822], [6.675, 0.707, 22.0], [10.0, 0.527, 13.479], [5.56, 2.456, 21.707], [6.67, 7.707, 21.998], [1.693, 6.063, 17.797], [3.906, 5.764, 14.391], [1.718, 2.134, 17.61], [10.41, 6.05, 11.494], [4.323, 9.448, 12.0], [4.253, 0.782, 15.867], [7.823, 4.22, 16.547], [7.129, 10.055, 17.601], [1.808, 9.458, 17.74], [8.467, 9.479, 16.026], [0.774, 4.075, 14.216], [6.826, 0.714, 19.922], [4.101, 7.627, 15.41], [0.332, 4.63, 18.304], [9.095, 9.732, 11.806], [4.094, 3.175, 11.315], [3.402, 9.444, 15.646], [1.879, 9.87, 14.551], [8.723, 6.178, 15.942], [7.727, 0.557, 14.745]]}, "structure_after_r2SCAN": {"cell_angstrom": [10.5, 10.5, 29.0], "elements": "O O O Si O Si O Si O O O Si Si O Si O Si O O Si O O O Si Si O O O Si Si O Si O Si O Si O Si O Si O O Si O Si O O O O Si O O O O O O O O O O Si O Si O Si O O O O O Si O Hf Hf O Hf O O O O O O Hf O Hf Hf O Hf O Hf O O O O O Hf Hf Hf O O Hf O Hf O O O O Hf Hf O O O Hf O O O Hf O O Hf O O O Hf O O O O O O Hf O Hf O O O Hf O O Hf O O Hf O Yb O O O O O O O Yb Yb O O Mg Yb Yb Mg O Yb O", "tags": "1110100110100011111010010000001110010101011001001011010100111100100011102221121221221211112211121112121211212121221211222122212121112122121212211111111111111111111", "positions_angstrom": [[9.092, 8.101, 12.549], [0.708, 1.464, 9.638], [10.11, 9.599, 9.993], [3.048, 6.274, 8.712], [6.149, 8.519, 10.167], [3.704, 4.766, 6.247], [3.866, 1.414, 7.757], [8.67, 1.758, 13.756], [1.399, 2.159, 14.384], [5.513, 8.206, 5.632], [5.657, 7.431, 12.498], [8.765, 9.824, 6.565], [5.03, 0.634, 8.574], [2.208, 0.648, 5.808], [9.203, 6.52, 12.395], [2.847, 4.291, 14.787], [5.651, 7.281, 9.259], [3.248, 1.452, 12.016], [8.327, 1.555, 10.163], [8.962, 6.721, 6.756], [5.803, 5.971, 10.238], [8.94, 5.704, 8.036], [10.147, 10.12, 5.72], [0.759, 0.64, 14.368], [7.987, 1.631, 8.552], [7.657, 6.452, 5.786], [0.04, 3.918, 9.193], [5.44, 9.821, 7.683], [5.764, 9.775, 6.076], [8.961, 4.293, 8.832], [10.436, 0.476, 15.771], [3.444, 0.095, 11.183], [2.012, 5.804, 12.82], [3.611, 1.467, 6.157], [2.461, 5.691, 5.644], [5.754, 8.914, 11.744], [8.666, 0.412, 7.755], [7.573, 2.806, 10.984], [1.766, 6.825, 7.891], [0.897, 10.322, 9.407], [6.324, 6.992, 7.83], [8.155, 4.145, 10.231], [1.356, 5.523, 11.358], [6.371, 1.542, 8.624], [6.106, 6.777, 6.224], [9.427, 2.456, 17.217], [8.414, 3.063, 7.902], [5.112, 5.533, 5.821], [9.383, 2.972, 14.571], [1.471, 6.856, 6.282], [4.58, 0.411, 10.058], [2.732, 3.153, 9.674], [4.819, 0.511, 5.48], [8.174, 2.532, 12.456], [8.879, 8.308, 7.161], [2.437, 5.859, 10.192], [3.632, 4.993, 7.868], [3.628, 3.132, 5.834], [2.188, 9.976, 10.364], [7.704, 5.869, 12.127], [9.194, 3.58, 16.081], [5.062, 4.975, 12.573], [1.202, 9.896, 6.227], [1.726, 8.403, 5.747], [6.118, 5.99, 11.848], [1.096, 9.805, 7.831], [4.09, 7.516, 8.91], [7.354, 10.024, 5.748], [6.005, 2.846, 11.006], [1.127, 3.831, 11.489], [1.172, 2.998, 9.922], [10.402, 6.494, 6.014], [4.162, 9.78, 22.662], [9.419, 9.775, 22.675], [5.308, 1.027, 23.096], [3.263, 9.575, 18.8], [1.724, 4.449, 19.382], [0.382, 2.775, 21.278], [6.91, 9.908, 12.156], [5.634, 6.279, 21.278], [5.305, 4.53, 23.092], [4.242, 7.69, 18.536], [4.158, 6.276, 22.662], [8.164, 2.775, 21.092], [5.461, 1.019, 17.242], [1.5, 1.027, 21.56], [10.136, 8.103, 15.636], [0.598, 8.071, 17.327], [4.629, 9.603, 17.138], [8.102, 6.156, 19.043], [0.385, 9.777, 21.279], [8.16, 6.279, 21.091], [1.679, 1.104, 19.418], [9.319, 4.446, 18.996], [4.223, 4.67, 18.852], [1.494, 8.026, 21.556], [5.781, 4.471, 17.509], [3.012, 2.78, 18.904], [7.377, 8.099, 19.473], [2.868, 1.032, 23.035], [0.363, 0.898, 17.827], [10.562, 8.021, 23.09], [2.961, 6.241, 18.993], [5.304, 8.027, 23.093], [4.285, 2.959, 17.147], [6.871, 4.46, 19.425], [8.123, 1.027, 23.053], [5.432, 7.673, 16.626], [4.159, 2.776, 22.664], [6.72, 2.641, 17.54], [2.907, 6.274, 21.073], [9.726, 9.538, 17.877], [1.496, 4.525, 21.557], [2.913, 9.788, 21.075], [4.977, 5.67, 16.03], [5.64, 9.78, 21.283], [8.212, 2.745, 18.979], [7.205, 7.987, 15.661], [2.865, 4.528, 23.031], [9.416, 2.773, 22.674], [0.38, 6.274, 21.274], [9.594, 6.736, 17.818], [8.119, 8.028, 23.048], [6.75, 4.528, 21.574], [10.561, 4.524, 23.092], [4.156, 0.986, 18.803], [2.912, 2.775, 21.074], [10.464, 4.618, 16.061], [2.865, 8.029, 23.025], [9.439, 1.095, 19.249], [8.093, 9.965, 19.034], [9.659, 5.778, 13.777], [9.414, 6.273, 22.673], [6.674, 6.329, 17.688], [8.118, 4.526, 23.048], [8.168, 9.785, 21.092], [3.007, 2.538, 15.623], [10.566, 1.024, 23.095], [1.768, 8.065, 19.423], [6.754, 1.028, 21.577], [9.953, 0.733, 13.249], [5.639, 2.777, 21.284], [6.749, 8.028, 21.574], [1.763, 6.39, 17.393], [3.922, 6.048, 14.12], [1.794, 2.393, 17.242], [10.35, 6.138, 11.258], [4.223, 9.424, 12.023], [4.33, 1.054, 15.466], [7.878, 4.501, 16.209], [7.181, 10.339, 17.255], [1.854, 9.774, 17.391], [8.521, 9.728, 15.728], [0.808, 4.295, 13.994], [6.89, 1.029, 19.525], [4.147, 7.923, 15.106], [0.386, 4.999, 17.972], [8.941, 9.936, 11.621], [4.039, 3.241, 11.301], [3.543, 9.753, 15.087], [1.881, 10.068, 14.165], [8.741, 6.479, 15.648], [7.717, 0.87, 14.631]]}, "run_times": ["melt and quench of 2 cells with the learned potential PET-MAD, 64 runs (163 atoms): 2,110 to 5,695 s each on 4 vCPUs (AMD EPYC, Intel Xeon).", "r²SCAN relaxation in VASP, 128 runs (163 atoms): 940 to 15,876 s each on 16 vCPUs (AMD EPYC, Intel Xeon).", "HSE06 single point in VASP, 4 runs (163 atoms): 1,570 to 2,206 s each on 16 vCPUs (AMD EPYC)."]}